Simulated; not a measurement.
{"formula": "Cu2ZnSnTe2Se2", "space_group": "Fmm2", "property": "phonon spectrum", "method": {"name": "harmonic phonons by finite displacements in r²SCAN+rVV10", "program": "The DFT code for the forces and phonopy 4.13 for the dynamical matrices, with our own scripts for the force constants, their interpolation and the sums", "known_error": "In our tests on crystals that r²SCAN makes metals without moments, the entropy at 298 K was typically 2% from the measured one and at worst 13% too low (13 crystals), the highest optical frequency at Γ, without any longitudinal shift, typically 4% and at worst 14% (14), and the zone's boundary wasn't tested. Those tests had phonopy's usual interpolation, and not this one, which hasn't been tested against measurement. It's least sure for the softest sound waves, which it can make too stiff or too soft, and so for the displacements, above all in layers, chains or molecules."}, "notes": ["The force constants are from frozen waves at 5 distinct wavevectors, on a superlattice that is at least 11 Å across.", "The electrons are smeared by 0.15 eV, which weakens any anomaly that comes from the Fermi surface.", "The sums over the modes are given whether or not the crystal survives to each temperature, and leave out anharmonicity, thermal expansion and the electrons' part.", "The k-points can move a metal's low modes far: in our tests a denser mesh raised one by half in one metal, and made a large imaginary one real in another.", "An instability that the Fermi surface causes between the calculated wavevectors could be missed, as could a weak one to a uniform strain.", "The Debye temperature is that of a Debye spectrum with the same mean frequency, and can lie far from the usual one, which rests on the sound waves.", "Wavevectors q are in the reciprocal axes of the conventional cell.", "The values leave out spin–orbit coupling.", "The remaining notes are on the crystal's structure and ground state.", "r²SCAN+rVV10 puts Cu's and Ag's filled d levels too high, so such a compound's gap is typically 0.6 to 1.1 eV too narrow, and can close."], "caution": "Some of these results are doubtful; see the notes after them.", "structure": {"cell": {"a": 8.273, "b": 8.376, "c": 11.742}, "sites": [["Cu", "8b", 0.25, 0.25, 0], ["Zn", "4a", 0, 0, 0.2274], ["Sn", "4a", 0, 0, 0.7329], ["Te", "8c", 0, 0.2368, 0.3743], ["Se", "8d", 0.2429, 0, 0.1029]], "relaxed_in": "r²SCAN+rVV10", "starting_structure": "a calculated one from the Open Quantum Materials Database"}, "values": {"has_imaginary_modes": false, "highest_frequency_cm-1": 223, "optical_frequencies_at_gamma_cm-1": [51, 54, 66, 73, 74, 82, 145, 147, 149, 151, 154, 164, 174, 175, 183, 188, 188, 191, 202, 205, 211], "frequencies_at_zone_boundary_cm-1": {"q = (1, 0, 0)": [35, 40, 44, 44, 48, 48, 68, 73, 117, 123, 135, 141, 164, 170, 171, 173, 176, 183, 186, 186, 193, 201, 206, 215], "q = (0, 0, 1)": [38, 47, 48, 53, 55, 57, 61, 67, 91, 106, 154, 158, 160, 166, 170, 172, 176, 183, 183, 188, 195, 196, 204, 223], "q = (0, 1, 0)": [39, 40, 42, 42, 50, 55, 72, 74, 120, 121, 132, 149, 159, 169, 172, 175, 176, 182, 185, 186, 193, 200, 202, 216], "q = (1/2, 1/2, 1/2)": [48, 50, 58, 59, 64, 65, 76, 77, 100, 109, 134, 139, 154, 159, 173, 176, 177, 186, 188, 190, 196, 199, 205, 213]}, "dispersion_cm-1": {"(ζ, 0, 0)": {"ζ = 0": [0, 0, 0, 51, 54, 66, 73, 74, 82, 145, 147, 149, 151, 154, 163, 174, 175, 183, 188, 189, 191, 202, 205, 211], "ζ = 1/4*": [17, 22, 39, 54, 61, 63, 68, 73, 83, 138, 144, 146, 155, 160, 161, 174, 176, 184, 188, 191, 192, 199, 206, 209], "ζ = 1/2*": [31, 42, 55, 55, 56, 66, 70, 73, 81, 132, 136, 147, 154, 163, 167, 175, 177, 186, 187, 192, 195, 198, 204, 211], "ζ = 3/4*": [40, 46, 48, 50, 53, 54, 60, 76, 102, 129, 134, 143, 159, 167, 170, 175, 177, 185, 187, 189, 192, 202, 203, 213], "ζ = 1": [35, 40, 44, 44, 48, 48, 68, 73, 117, 123, 135, 141, 164, 170, 171, 173, 176, 183, 186, 186, 193, 201, 206, 215]}, "(0, ζ, 0)": {"ζ = 0": [0, 0, 0, 51, 54, 66, 73, 74, 82, 145, 147, 149, 151, 154, 163, 174, 175, 183, 188, 189, 191, 202, 205, 211], "ζ = 1/4*": [17, 22, 39, 52, 62, 64, 66, 77, 81, 139, 144, 145, 155, 161, 161, 175, 175, 185, 186, 191, 191, 202, 204, 210], "ζ = 1/2*": [30, 43, 53, 55, 58, 68, 74, 74, 79, 131, 140, 146, 154, 162, 166, 176, 177, 185, 186, 191, 192, 201, 202, 211], "ζ = 3/4*": [38, 46, 51, 52, 55, 56, 61, 79, 102, 131, 133, 148, 157, 166, 170, 175, 176, 185, 185, 189, 193, 199, 202, 214], "ζ = 1": [39, 40, 42, 42, 50, 55, 72, 74, 120, 121, 132, 149, 159, 169, 172, 175, 176, 182, 185, 186, 193, 200, 202, 216]}, "(0, 0, ζ)": {"ζ = 0": [0, 0, 0, 51, 54, 66, 73, 74, 82, 145, 147, 149, 151, 154, 163, 174, 175, 183, 188, 189, 191, 202, 205, 211], "ζ = 1/4*": [15, 15, 27, 51, 54, 64, 71, 72, 80, 142, 148, 151, 152, 156, 164, 174, 175, 183, 188, 188, 192, 202, 204, 212], "ζ = 1/2*": [27, 29, 52, 53, 53, 60, 65, 67, 74, 132, 151, 155, 155, 160, 166, 173, 176, 183, 186, 188, 193, 200, 203, 217], "ζ = 3/4*": [35, 40, 51, 54, 55, 59, 63, 69, 76, 118, 153, 157, 158, 164, 169, 173, 176, 183, 184, 188, 195, 197, 203, 221], "ζ = 1": [38, 47, 48, 53, 55, 57, 61, 67, 91, 106, 154, 158, 160, 166, 170, 172, 176, 183, 183, 188, 195, 196, 204, 223]}}, "density_of_states": {"bin_width_cm-1": 20, "percent_of_modes": [0, 3, 17, 13, 2, 3, 7, 9, 17, 19, 10, 0]}, "mean_frequency_cm-1": 132, "mean_frequency_by_element_cm-1": {"Cu": 124, "Zn": 136, "Sn": 132, "Te": 119, "Se": 150}, "debye_temperature_of_the_mean_frequency_K": 253, "widest_gap_cm-1": 0, "zero_point_energy_meV_per_atom": 24.5, "vibrational_free_energy_meV_per_atom": {"50 K": 23, "100 K": 17, "200 K": -8, "298 K": -44, "600 K": -199, "1000 K": -465}, "vibrational_entropy_J_per_K_mol_atoms": {"50 K": 6.4, "100 K": 16.3, "200 K": 30.8, "298 K": 40.2, "600 K": 57.2, "1000 K": 69.9}, "isochoric_heat_capacity_J_per_K_mol_atoms": {"50 K": 10.1, "100 K": 18.2, "200 K": 22.9, "298 K": 24.0, "600 K": 24.7, "1000 K": 24.9}, "isochoric_specific_heat_at_298_K_J_per_g_K": 0.265, "mean_on_site_force_constant_N_per_m": {"Cu": 68, "Zn": 84, "Sn": 154, "Te": 132, "Se": 121}, "rms_displacement_along_one_axis_at_298_K_Å": {"Cu": 0.133, "Zn": 0.122, "Sn": 0.104, "Te": 0.106, "Se": 0.105}, "rms_displacement_along_one_axis_at_0_K_Å": {"Cu": 0.053, "Zn": 0.05, "Sn": 0.04, "Te": 0.039, "Se": 0.044}, "rms_displacement_by_axis_at_298_K_Å": {"Cu": {"a": 0.131, "b": 0.134, "c": 0.136}, "Zn": {"a": 0.124, "b": 0.121, "c": 0.12}, "Sn": {"a": 0.107, "b": 0.103, "c": 0.102}, "Te": {"a": 0.112, "b": 0.103, "c": 0.103}, "Se": {"a": 0.103, "b": 0.109, "c": 0.104}}}, "ground_state": {"method": "r²SCAN+rVV10", "program": "dft", "energy_above_hull_meV_per_atom": 46, "magnetic_order": "none"}, "notes_on_the_results": {"notes": ["For the interpolation, each force constant is shared among its pair's periodic images, with weights that fall as the seventh power of their distance, and the shares are then adjusted to meet Born and Huang's conditions of rotational invariance and zero stress. That leaves the modes at the superlattice's own wavevectors as they were calculated.", "The zone's boundary is listed only where a wave doubles the cell. The softest mode there has 63% of its kinetic energy on Te and 37% on Cu, and moves the atoms mostly along a.", "The spectrum has no gap wider than 6 cm⁻¹.", "It's calculated as a metal, without LO–TO splitting, so if the real crystal has a gap, the top of each band of modes may be too low.", "The dispersion's lines are in the reciprocal axes of the conventional cell, and run from Γ up to the wave that doubles the primitive cell. A point with * is interpolated, which is least sure for the lowest branches, and can make a real mode imaginary, or an imaginary one real."]}, "run_times": {"this_property": ["r²SCAN+rVV10 single point, 63 runs: from 22 s (8 atoms, 576 k-points) to 1.9 min (16 atoms, 288 k-points) on 16 vCPUs (AMD EPYC), summing to 71 min.", "phonopy, phonon spectrum and thermal properties from given force constants (8 atoms): 2 s on 4 vCPUs (AMD EPYC).", "phonopy, phonon spectrum and thermal properties from given force constants (8 atoms): 1 s on 1 vCPU (Intel Xeon).", "phonopy, phonon density of states from given force constants (8 atoms): 1 s on 1 vCPU (Intel Xeon).", "phonopy, phonon dispersion from given force constants (8 atoms): 1 s on 1 vCPU (Intel Xeon).", "Together these used 19 vCPU-hours."]}}